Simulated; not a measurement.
{"formula": "V3Ru3Si2", "space_group": "R3m", "property": "orbital make-up of the electronic states", "method": {"name": "r²SCAN, with Löwdin's projections of the states", "program": "our DFT code", "known_error": "In our tests on 61 crystals, our DFT code and VASP agreed within 0.05 eV on a centre and 1 point on a share nine times in ten, but another choice of orbitals often changes a share by 10 to 60% of itself, and typically moves a centre by 0.1 eV, or by 0.3 for an early metal's d and 0.7 for a metal's p."}, "notes": ["Our DFT code projects the states on free atoms' orbitals, made orthogonal by Löwdin's method, and our own script averages over energy, so counts and shares are approximate.", "A shell's centre is the mean energy of the middle 80% of its filled states, over all its element's atoms, and its marks are the means around their 10% and 90% points. Its count includes its share of the bonds, so a formally empty shell has one too.", "Energies are from the Fermi level, and states are counted down to −12 eV, or −17 for V 3d and Si 3p. A shell may have gaps between its marks, so its centre is a mean and needn't be a level. Weight in a distant band can pull a mark far out, and the centre too.", "Densities of states are of both spins, and are converged to about 5%, except beside narrow peaks and in dips. Those at the Fermi level are averaged over about 0.1 eV, so beside a steep edge they take in its tail.", "The rest of the states lies in shells that aren't named, such as most elements' outer s, or in no orbital, as between the atoms. Most metals' empty p shells aren't projected on, so their neighbours' counts and shares take in part of that weight.", "The remaining notes are on the crystal's structure and ground state.", "r²SCAN can give a metal moments that are too large, or that the real one lacks, and can choose the wrong order."], "values": {"filled_shells": {"V 3d": {"electrons_per_atom": 3.9, "centre_eV": -2.44, "lower_mark_eV": -5.3, "upper_mark_eV": -0.5}, "Ru 4d": {"electrons_per_atom": 7.5, "centre_eV": -3.47, "lower_mark_eV": -5.9, "upper_mark_eV": -1.4}, "Si 3p": {"electrons_per_atom": 2.9, "centre_eV": -4.81, "lower_mark_eV": -6.6, "upper_mark_eV": -2.0}}, "states_at_the_fermi_level_per_eV_per_atom": 0.42, "mean_states_per_eV_per_atom_in_ranges_from_the_fermi_level": {"−1.5 to 0 eV": 0.5, "−0.3 to 0 eV": 0.31, "0 to 0.3 eV": 0.47, "0 to 1.5 eV": 1.12}, "shares_at_the_fermi_level_percent": {"V 3d": 62, "Ru 4d": 30, "Si 3p": 2, "the rest": 6}, "states_at_the_fermi_level_per_eV_per_atom_of_its_element": {"V 3d": 0.69, "Ru 4d": 0.33, "Si 3p": 0.039}}, "structure": {"cell": {"a": 4.167, "c": 20.428}, "sites": [["V", "3a", 0, 0, 0], ["V", "3a", 0, 0, 0.1209], ["V", "3a", 0, 0, 0.4968], ["Ru", "3a", 0, 0, 0.3712], ["Ru", "3a", 0, 0, 0.6222], ["Ru", "3a", 0, 0, 0.8718], ["Si", "3a", 0, 0, 0.2464], ["Si", "3a", 0, 0, 0.7472]], "relaxed_in": "r²SCAN", "starting_structure": "a calculated one from the Alexandria database"}, "ground_state": {"method": "r²SCAN", "program": "our DFT code", "energy_above_hull_meV_per_atom": 14, "magnetic_order": "ferrimagnetic"}, "notes_on_the_results": {"notes": ["Within 1.5 eV of the Fermi level the density of states, per eV and atom and averaged over about 0.1 eV, is highest (1.79) at +1.15 eV. Within 1.5 eV of the Fermi level it is lowest (0.29) at −0.15 eV."]}, "run_times": {"this_property": ["Our DFT code, r²SCAN single point with density of states (8 atoms, 10×10×10 k-mesh, 19×19×19 k-mesh for the density of states, spin-polarised): 2.4 min on 16 vCPUs (AMD EPYC)."]}}